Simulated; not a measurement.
{"film": "amorphous In–Ga oxide (In:Ga = 3:1)", "defect": "an oxygen vacancy", "method": "Plane-wave PAW DFT in our DFT code, at the one k-point (¼, ¼, ¼) and at the film's own fixed lattice. r²SCAN found the structures, with the middle of a smooth cutoff at 330 eV in the searches and then at 540 eV. HSE06, DD-PBE0 and HISS are single points at those structures, at 510 eV. DD-PBE0 has 1/ε∞ = 0.255 of exact exchange, by the film's calculated ε∞, and HISS is a double range-separated hybrid. An even number of electrons was relaxed without spin, and then tested for a lower magnetic state in r²SCAN, but in the hybrids only at saddles with a narrow gap. \"HSE06, relaxed\" is no single point, but has each structure converged again in HSE06. At each charge DFT relaxed starting structures about the site, and for a full shell that stayed there a learned potential proposed more. The lowest form at the site was taken, which needn't be the lowest in the cell. Where hops were searched, it then settled, step by step, into any lower minimum that it reaches with its electrons kept, either over less than 0.2 eV or, if that minimum is no hop away, by a way no higher than its lowest hop. Values are for the settled form unless they say otherwise. A vacancy lies at that O site of the perfect film which is left over when all O are matched to those by the least movement, so it can move while trapped electrons stay on some of the same metals. An ionised one often settles at another site, and its main level then includes that move. Annealing, which wasn't done, would let an ionised one find lower sites and the glass close up further about it, and so raise its levels. A formation energy has the Fermi level at the conduction edge, counts O from ½O₂ and H from ½H₂ at rest, and has Kumagai and Oba's correction for a charge's images. A level (q/q′) is the Fermi level at which those charges tie. Levels are counted from the same method's conduction edge in the perfect cell, with its atoms at rest, so a negative one is in the gap and a positive one in the band. A hop moves an O or H by over 1.5 Å to another site, or changes what an H is bonded to. It keeps any trapped electrons at every minimum and saddle on its way, and in r²SCAN has a barrier back of at least 0.15 eV. Its barrier is r²SCAN's highest saddle over the start, with no zero-point energy or correction for images. Where it has several, those within 0.1 eV of that one were tested too, and some lower ones, as where its prefactor is large. Its rate adds the waiting time over any of them that lengthens the wait by a quarter or more in some method. An untested one may still be the slowest. A rate is along that one way, and counts no time in any minimum but the start. A hop's end may fall further. A single hop may be undone, so these aren't the activation energies of diffusion. Rates are from harmonic transition-state theory with quantum modes and no thermal expansion, times Skodje and Truhlar's tunnelling factor for a parabolic barrier. A prefactor is one saddle's rate divided by exp(−barrier/kT), so it includes the zero-point energy, which the barrier leaves out. Every method's rate has r²SCAN's prefactor, in which any other mode within 15 cm⁻¹ of zero counts as 15. A site that has no such form, as one that traps nothing, has no value. A hop is a site's lowest of its sort in r²SCAN, even where the defect would sooner ionise. A site has no value where none of that sort was converged, and may have none where its search suggests a lower one, so those that have one needn't be typical. Nor has it one in a method in which the hop is shallow, with a filled level at its start or a counted saddle over the conduction edge or within 0.3 eV of it. Two sites of a cell that give the same values, as where they lead to one form, count once. Each quantity is over the sites that have it in all the methods shown, and a method that lacks over a fifth of its sites isn't shown. Sites are grouped by the metals about the vacant site, the hydroxyl's O or the hydride, and for a level about the O that was taken out.", "film's_making": "The film is modelled by 8 cubic, periodic and stoichiometric cells of 180 atoms, with no surface and no hydrogen of their own. A learned potential cooled each from a melt, at 10 K/ps from 1,900 to 700 K, at no pressure. r²SCAN relaxed the cells to zero pressure, though a cube keeps a shear stress of about 1 GPa, and aged them: it put a vacancy (neutral, and +2) or a proton at each O, or a hydride beside each metal atom, relaxed, undid that and relaxed again, and kept any form that was over 0.04 eV lower with no O–O or metal–metal bond. A wider search can still find lower ones. A sputtered or ALD film isn't made so, and its structure may differ.", "known_errors": {"levels": "At 34 sites r²SCAN's search was repeated with twice the effort and another seed. Of their 60 forms, 49 kept their energy within 0.05 eV. Seven came out lower, by up to 0.4 eV (about 30% of r²SCAN's gap), and four higher, by up to 0.75. Forms in five compositions were relaxed again in cells eight times as large, in r²SCAN at the lower cutoff and with no new search. Some bare vacancies then gave their electrons to the band, and fell by 0.4 to 1.5 eV (30% of r²SCAN's gap or more), so the small cell can hold forms that a film wouldn't. They were all three neutral ones whose filled level lay within 0.3 eV of the conduction edge, three of 13 from there to 0.7, and seven of nine at +1 within 0.6, but none of 13 deeper forms. With electrons kept at the defect, 39 levels moved by 0.05 eV (root mean square; 4% of that gap), and 81 formation energies by 0.06, but 20 others, in which more than five atoms move over 0.5 Å, by 0.18 (15%). At the same structures, 16 r²SCAN levels differed in VASP by 0.04 eV, and 40 formation energies by 0.07 (root mean squares; 3 and 5% of the gap). From each method's conduction edge, 29 levels lay on average 0.57 eV higher in r²SCAN than in the RPA with G₀W₀'s edge, and 0.40 higher in HSE06 (19 and 14% of G₀W₀'s gap). DD-PBE0's and HISS's differed from the RPA's by 2 and 5% of it (root mean squares), though their gaps are 17% wider. Where the ionised vacancy barely stays at its site, how far it settles depends on the search. ", "hops": "At 34 sites r²SCAN's search was repeated with twice the effort and another seed. Of their 50 lowest barriers, 37 stayed within 0.05 eV. The rest moved by a median of 24%, and three several-fold, mostly as the defect began in another form. At the full cutoff and with opposite finite differences, 12 hops' r²SCAN prefactors moved by 0.08 of a decade (root mean square; 20%), but the harmonic approximation itself wasn't tested. Converged again in cells eight times as large, in r²SCAN at the lower cutoff, 61 barriers moved by 0.10 eV (root mean square; 12% of their mean), and most where the defect rearranges the film widely. Nine more had saddles whose filled level lay over r²SCAN's conduction edge or within 0.3 eV of it, and at least four of those ionised. Even with their electrons kept at the defect, the nine fell by 25% on average (17% in HSE06 at those structures), and two by over 75%. At the same structures, 31 r²SCAN barriers differed in VASP by 0.05 eV (root mean square; 6%). Against the RPA at the same structures, 36 barriers of defects with H were on average 12% lower in r²SCAN, and 7 to 8% in HSE06 and DD-PBE0, while HISS's scattered by 12%. For 24 of bare vacancies, the root mean square difference was 5% in HSE06 and DD-PBE0, 10% in r²SCAN and 14% in HISS. "}, "lab_check": {"levels": "We found no measured thermodynamic level or formation energy of this defect in an amorphous film, so those and their trends with composition are unchecked. In crystalline ZnO, each method makes the vacancy deep, with no stable +1 charge, as is observed. Its filled level's depth there was 32% (1.0 eV) less than its absorption peak's energy in HSE06, which misses our bar of 0.8 eV, and 9 to 11% less in DD-PBE0 and HISS. With no bar set, 53 neutral vacancies' filled levels in amorphous InGaZnO₄ were compared with the mean optical depths of states in two sorts of transistor, which were put down to vacancies only by comparison with DFT. On average HSE06's were 17 and 31% too shallow, DD-PBE0's 36 and 13% too deep, and HISS's within 15%. HSE06's gap of amorphous InGaZnO₄ is 21% under measured ones, and DD-PBE0's and HISS's are 8 to 9% over.", "hops": "We found no measured barrier or rate that is known to be this defect's, so these values are unchecked. Models of films' anneals and transistors' drift that were built on like calculations have missed their tests against measurements."}, "density_g/cm³": 6.51, "sites": "32 in 8 cells, each chosen at random, apart from its cell's others", "of_which_are_in_a_lower_form_of_their_cell,_to_which_the_defect_led,_and_needn't_be_typical": 2, "mean_gap_eV": {"r²SCAN": 1.3, "HSE06": 2.28, "DD-PBE0": 3.02, "HISS": 3.22, "HSE06, relaxed": 2.33}, "sites_that_trap_no_further_electrons_in_r²SCAN,_which_alone_searched_them": 4, "other_sites_by_their_stable_charge_at_the_conduction_edge,_before_any_hop": {"r²SCAN": {"+2": 28}, "HSE06": {"+2": 27, "0": 1}, "DD-PBE0": {"+2": 18, "0": 10}, "HISS": {"+2": 21, "0": 7}, "HSE06, relaxed": {"+2": 22, "0": 1}}, "sites_whose_lowest_way_out_found_in_r²SCAN_is_to_ionise,_by_charge": {"0": 28}, "the level (+2/0) from the conduction edge, in eV": {"sites": 23, "mean": {"r²SCAN": 0.64, "HSE06": 0.5, "DD-PBE0": 0.19, "HISS": 0.21, "HSE06, relaxed": 0.46}, "standard_deviation": {"r²SCAN": 0.27, "HSE06": 0.29, "DD-PBE0": 0.29, "HISS": 0.33, "HSE06, relaxed": 0.29}, "least": {"r²SCAN": 0.16, "HSE06": -0.04, "DD-PBE0": -0.36, "HISS": -0.45, "HSE06, relaxed": -0.07}, "most": {"r²SCAN": 1.33, "HSE06": 1.18, "DD-PBE0": 0.86, "HISS": 0.87, "HSE06, relaxed": 1.14}, "HSE06's_mean_by_the_metals": {"In2Ga": "0.45 at 5 sites", "In3Ga": "0.64 at 7 sites", "In4": "0.35 at 4 sites", "InGa2": "0.62 at 3 sites"}, "note": "It leaves out the 4 at which r²SCAN traps nothing, and so is probably too deep for the film as a whole. At 9 of those 23 sites it rests on a form that is shallow in r²SCAN, with a filled level over the conduction edge or within 0.3 eV of it, and half or more of such forms ionised in a larger cell."}, "the level (+2/0) from the conduction edge once each charge has made the most downhill of its lowest few hops, if any, in eV": {"sites": 23, "mean": {"r²SCAN": 0.81, "HSE06": 0.67, "DD-PBE0": 0.36, "HISS": 0.4, "HSE06, relaxed": 0.63}, "standard_deviation": {"r²SCAN": 0.34, "HSE06": 0.35, "DD-PBE0": 0.35, "HISS": 0.39, "HSE06, relaxed": 0.35}, "least": {"r²SCAN": 0.25, "HSE06": 0.08, "DD-PBE0": -0.24, "HISS": -0.27, "HSE06, relaxed": 0.02}, "most": {"r²SCAN": 1.6, "HSE06": 1.55, "DD-PBE0": 1.24, "HISS": 1.4, "HSE06, relaxed": 1.52}, "HSE06's_mean_by_the_metals": {"In2Ga": "0.60 at 5 sites", "In3Ga": "0.93 at 7 sites", "In4": "0.37 at 5 sites", "InGa2": "0.59 at 3 sites"}, "note": "It leaves out the 4 at which r²SCAN traps nothing, and so is probably too deep for the film as a whole. At 9 of those 23 sites it rests on a form that is shallow in r²SCAN, with a filled level over the conduction edge or within 0.3 eV of it, and half or more of such forms ionised in a larger cell."}, "the level (+2/0) from the conduction edge with both charges at the chosen site, before any settling elsewhere, in eV": {"sites": 24, "mean": {"r²SCAN": 0.36, "HSE06": 0.21, "DD-PBE0": -0.1, "HISS": -0.09, "HSE06, relaxed": 0.17}, "standard_deviation": {"r²SCAN": 0.27, "HSE06": 0.29, "DD-PBE0": 0.29, "HISS": 0.32, "HSE06, relaxed": 0.29}, "least": {"r²SCAN": -0.16, "HSE06": -0.29, "DD-PBE0": -0.62, "HISS": -0.61, "HSE06, relaxed": -0.33}, "most": {"HSE06": 0.82, "DD-PBE0": 0.5, "HISS": 0.5, "HSE06, relaxed": 0.79}, "HSE06's_mean_by_the_metals": {"In2Ga": "-0.00 at 5 sites", "In3Ga": "0.25 at 7 sites", "In4": "0.19 at 5 sites", "InGa2": "0.29 at 3 sites"}, "note": "It leaves out the 4 at which r²SCAN traps nothing, and so is probably too deep for the film as a whole. At 10 of those 24 sites it rests on a form that is shallow in r²SCAN, with a filled level over the conduction edge or within 0.3 eV of it, and half or more of such forms ionised in a larger cell."}, "the formation energy at charge +2, in eV": {"sites": 29, "mean": {"r²SCAN": 2.4, "HSE06": 2.47, "DD-PBE0": 3.13, "HISS": 3.53, "HSE06, relaxed": 2.53}, "standard_deviation": {"r²SCAN": 0.52, "HSE06": 0.56, "DD-PBE0": 0.56, "HISS": 0.65, "HSE06, relaxed": 0.56}, "least": {"r²SCAN": 1.27, "HSE06": 1.37, "DD-PBE0": 2.03, "HISS": 2.29, "HSE06, relaxed": 1.43}, "most": {"r²SCAN": 3.49, "HSE06": 3.71, "DD-PBE0": 4.38, "HISS": 5.01, "HSE06, relaxed": 3.75}, "HSE06's_mean_by_the_metals": {"In2Ga": "2.36 at 5 sites", "In2Ga2": "2.47 at 4 sites", "In3": "2.78 at 5 sites", "In3Ga": "2.59 at 9 sites", "In4": "2.18 at 4 sites"}}, "the formation energy at charge 0, in eV": {"sites": 26, "mean": {"r²SCAN": 3.73, "HSE06": 3.51, "DD-PBE0": 3.55, "HISS": 3.99, "HSE06, relaxed": 3.5}, "standard_deviation": {"r²SCAN": 0.39, "HSE06": 0.41, "DD-PBE0": 0.41, "HISS": 0.45, "HSE06, relaxed": 0.42}, "least": {"r²SCAN": 2.72, "HSE06": 2.39, "DD-PBE0": 2.42, "HISS": 2.72, "HSE06, relaxed": 2.38}, "most": {"r²SCAN": 4.23, "HSE06": 4.04, "DD-PBE0": 4.07, "HISS": 4.63, "HSE06, relaxed": 4.03}, "HSE06's_mean_by_the_metals": {"In2Ga": "3.63 at 5 sites", "In3": "3.22 at 3 sites", "In3Ga": "3.64 at 7 sites", "In4": "3.28 at 6 sites", "InGa2": "3.46 at 3 sites"}, "note": "At 10 of those 26 sites it rests on a form that is shallow in r²SCAN, with a filled level over the conduction edge or within 0.3 eV of it, and half or more of such forms ionised in a larger cell."}, "the trapped electrons' Kohn–Sham level, where it's the highest filled one, at charge 0, from the conduction edge, in eV": {"sites": 26, "mean": {"r²SCAN": -0.48, "HSE06": -0.97, "DD-PBE0": -1.65, "HISS": -1.45, "HSE06, relaxed": -1.11}, "standard_deviation": {"r²SCAN": 0.26, "HSE06": 0.34, "DD-PBE0": 0.36, "HISS": 0.43, "HSE06, relaxed": 0.27}, "least": {"r²SCAN": -0.97, "HSE06": -1.56, "DD-PBE0": -2.26, "HISS": -2.19, "HSE06, relaxed": -1.58}, "most": {"r²SCAN": -0.09, "HSE06": -0.43, "DD-PBE0": -1.07, "HISS": -0.74, "HSE06, relaxed": -0.66}, "HSE06's_mean_by_the_metals": {"In2Ga": "-1.04 at 5 sites", "In3": "-1.05 at 3 sites", "In3Ga": "-0.88 at 7 sites", "In4": "-0.83 at 6 sites", "InGa2": "-1.19 at 3 sites"}, "note": "It leaves out any site whose level is buried in the valence band in one of these methods, and so may be too shallow. At 10 of those 26 sites it rests on a form that is shallow in r²SCAN, with a filled level over the conduction edge or within 0.3 eV of it, and half or more of such forms ionised in a larger cell."}, "the barrier of the lowest hop found at charge +2 (the vacancy moves), in eV": {"sites": 27, "mean": {"r²SCAN": 0.5, "HSE06": 0.5, "DD-PBE0": 0.51, "HISS": 0.53, "HSE06, relaxed": 0.5}, "standard_deviation": {"r²SCAN": 0.22, "HSE06": 0.23, "DD-PBE0": 0.23, "HISS": 0.29, "HSE06, relaxed": 0.23}, "least": {"r²SCAN": 0.21, "HSE06": 0.05, "DD-PBE0": 0.05, "HSE06, relaxed": 0.04}, "most": {"r²SCAN": 1.15, "HSE06": 1.02, "DD-PBE0": 1.02, "HSE06, relaxed": 1.03}, "HSE06's_mean_by_the_metals": {"In2Ga": "0.66 at 5 sites", "In2Ga2": "0.38 at 4 sites", "In3": "0.42 at 4 sites", "In3Ga": "0.48 at 8 sites", "In4": "0.56 at 4 sites"}}, "log10 of the rate per second of the lowest hop found at charge +2 (the vacancy moves), at 100 °C": {"sites": 27, "mean": {"r²SCAN": 6.1, "HSE06": 6.0, "DD-PBE0": 6.0, "HISS": 5.4, "HSE06, relaxed": 6.1}, "standard_deviation": {"r²SCAN": 3.1, "HSE06": 2.9, "DD-PBE0": 2.9, "HISS": 3.5, "HSE06, relaxed": 2.9}}, "log10 of the rate per second of the lowest hop found at charge +2 (the vacancy moves), at 250 °C": {"sites": 27, "mean": {"r²SCAN": 8.0, "HSE06": 7.9, "DD-PBE0": 7.9, "HISS": 7.5, "HSE06, relaxed": 8.0}, "standard_deviation": {"r²SCAN": 2.3, "HSE06": 2.1, "DD-PBE0": 2.1, "HISS": 2.5, "HSE06, relaxed": 2.1}}, "log10 of the rate per second of the lowest hop found at charge +2 (the vacancy moves), at 400 °C": {"sites": 27, "mean": {"r²SCAN": 9.1, "HSE06": 9.0, "DD-PBE0": 9.0, "HISS": 8.7, "HSE06, relaxed": 9.1}, "standard_deviation": {"r²SCAN": 1.8, "HSE06": 1.6, "DD-PBE0": 1.6, "HISS": 1.9, "HSE06, relaxed": 1.6}, "note": "At 1 of the 32 sites the hop is too fast for the theory in some method, and the mean takes its formula's rate all the same, up to kT/h."}, "the barrier of the lowest hop found at charge 0 (the vacancy moves), in eV": {"sites": 11, "mean": {"DD-PBE0": 1.87}, "standard_deviation": {"DD-PBE0": 0.7}, "least": {"DD-PBE0": 0.92}, "most": {"DD-PBE0": 2.81}, "note": "In r²SCAN the defect would probably ionise first at 11 of them, and the hop is shallow at 11 of them, where a larger cell would probably lower its barrier."}, "log10 of the rate per second of the lowest hop found at charge 0 (the vacancy moves), at 100 °C": {"sites": 10, "mean": {"DD-PBE0": -12.3}, "standard_deviation": {"DD-PBE0": 8.9}}, "log10 of the rate per second of the lowest hop found at charge 0 (the vacancy moves), at 250 °C": {"sites": 10, "mean": {"DD-PBE0": -4.7}, "standard_deviation": {"DD-PBE0": 6.4}}, "log10 of the rate per second of the lowest hop found at charge 0 (the vacancy moves), at 400 °C": {"sites": 10, "mean": {"DD-PBE0": -0.6}, "standard_deviation": {"DD-PBE0": 5.0}}}